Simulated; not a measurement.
{"title": "A matched pair for the selective deposition of HfO₂: Hf(NMe₂)₄, with EtOH as the inhibitor, on W(110) and on Ta₂O₅", "precursor": "Hf(NMe₂)₄ [tetrakis(dimethylamido)hafnium]", "inhibitor": "EtOH [ethanol]", "co-reactant": "H₂O [water]", "series": ["Selective deposition: Hf(NMe₂)₄ [tetrakis(dimethylamido)hafnium], after each inhibitor, on two surfaces. The first is bare W(110), and the second is amorphous Ta₂O₅ with 4.7 OH per nm²", "Selective deposition: Hf(NMe₂)₄ [tetrakis(dimethylamido)hafnium], after EtOH [ethanol], on two surfaces. The first is bare W(110), and the second is each member in turn"], "method": "Plane-wave PAW DFT, on periodic slabs. Learned potentials quenched any glass and proposed the poses and paths, and r²SCAN+rVV10 refined the lowest, so it gives the structures, bond lengths and charges. The other functionals' energies are single points on those structures, with hybrids only where the slab has a gap. A lower pose or path may exist, and only a few sorts of first reaction were searched. On a layer those were up to three sorts at what is left of the surface, and one attack on the inhibitor.", "known_errors": "Such calculations failed our test of whether they predict a measured selectivity. A kinetic rule, which we fixed beforehand, turned their energies into a call of growth on one surface, on the other, or with no selectivity. It was right for 22 of 50 published cases (44%), where always saying “no selectivity” is right for 25. Of the 25 selective cases it got 6 and had 3 backwards, and it called 9 of the other 25 selective. Where all the functionals agreed it was right for 19 of 38. On 24 further cases it got 11, as does that same guess. This tests the slabs, the energies and that rule together, and says nothing of any one energy's accuracy. The simpler comparisons of rates that are given here weren't tested themselves, and neither they nor the methods' agreement should be read as a forecast of whether or where a film grows. Each surface is one small, ideal patch, which is taken to stay as it is. A rate is that of the most reactive site that was found, however scarce, so a face with few such sites can seem as reactive as one with many. Steps, grain boundaries, dirt, later reactions, the precursor's decomposition in the gas and the growth of nuclei are left out, so a ratio of first steps' rates isn't a film's selectivity. This method's transition states missed our check against measurements: r²SCAN+rVV10 put 18 of 19, mostly of small molecules on silicon and metals, lower against the gas than experiments do, and was off by 0.38 eV on average (76% of their mean size, or 3.7 decades in a rate at 250 °C), and rev-vdW-DF2 by 0.30 eV (59%). A second check judged r²SCAN+rVV10's mean errors by pass marks that we fixed beforehand. Its measurements are mostly of small molecules, and its desorptions mostly of weakly bound ones, near 200 K. The 55 free-energy barriers to desorption from metals were 22% off, mostly too high, which passes, but is no better than guessing one value for all (rev-vdW-DF2 was 30% off, mostly too low, and misses). Without Au and Ag r²SCAN+rVV10's error is 32%, which would miss. The 31 on bare oxides and graphite were 18% off, which passes (rev-vdW-DF2 was 29% off, and misses). The 20 prefactors of desorption were 1.5 decades off, mostly too high, which only just passes, but is no better than guessing one value for all. The 16 free-energy barriers to a first reaction on metals were 26% off, mostly too low, which misses (rev-vdW-DF2 was 26% off, mostly too low, and misses). The 14 free-energy barriers to a layer's decomposition on metals were 51% off, mostly too high, which misses, and is no better than guessing one value for all (rev-vdW-DF2 was 50% off, and misses). The worst was four times too high, in a perfect layer that left its fragments no free site, and 3 more layers gave no value. The 10 chances that a precursor reacts at a collision were 4.2 decades off, too high in 8, which misses, and is no better than guessing one value for all (rev-vdW-DF2 was 4.0 decades off, too high in 8, and misses). About half of those references are our estimates from the dose that saturates a face, whereas the calculation is for its best site. The 12 chances that H₂ or CH₄ reacts at a collision with a metal were 1.6 decades off, too high in 12, which passes (rev-vdW-DF2 was 1.0 decades off, too high in 10, and passes). The 43 full layers' densities were 27% off, which misses. On metals the outcome was right for 42 of 43 molecules that react on heating, and 18 of 27 that leave whole, which misses. Another 5 of its slowest cases hadn't ended. No rate was checked for a precursor of Mo, Ru or Hf, on a native oxide, or for any precursor on a layer. The Ta₂O₅ slab isn't in its lowest form. The values here count from the slab as it was prepared, unless they say otherwise.", "definitions": "Energies are electronic ones, in eV, with no zero-point term. A binding energy, a top and a reaction energy count from the surface and the molecule apart, and are negative where they lie lower. A reaction's top is its highest saddle, or what stands in for one, and its products may lie higher still. Its barrier is that top above the whole molecule's bound state, as it's given. No barrier was searched between that state and the gas or a path's start, so the desorption barrier is taken as the binding's size. A reaction's values are those of the site where its path was followed, and its product may lie lower at another. A table of the fastest reaction's rates takes each method's own fastest at each temperature. But on a layer each reaction's way in from the gas was followed too, and gives the top where it's the harder step. A layer's loss counts from the intact layer, with any co-reactant apart. It's that of one of the better-held molecules, so a weaker one may go sooner, and the last ones later. A method that has no value for it is given r²SCAN+rVV10's in the fates. Those and the uptakes are a freshly dosed layer's, before any co-reactant. A star marks what is bound to the surface, and ·H a molecule or ligand that has taken up a hydrogen.", "rates": {"about": "Rates are by transition-state theory, from each named method's energies on r²SCAN+rVV10's structures, with a value for each temperature. The spread is the range of the methods' logarithms. rev-vdW-DF2 and optB88-vdW are close kin, so their agreement shows little. Gases are ideal, with their translation, rigid rotation, symmetry number and spin. Calculated vibrations are r²SCAN+rVV10's harmonic ones, of the whole molecule and of the surface's light atoms that it engages. A small imaginary one counts as real, and any under 50 cm⁻¹ is raised to that. Estimated vibrations come from a rule of ours, which turns a gas's rigid motions into soft vibrations and is fitted to calculated ones, so their prefactors are only typical ones. On 919 calculated states, most of them outside that fit, it misses the free energy's thermal part by 12% on average (about 13-fold in a rate at 280 °C), and by far more with bulky ligands, so it's shifted to match a like calculated state where there is one. For a bulky precursor that is bonded or reacting on an insulator's layer, that shift instead comes from fits of ours to how tightly its structure is held, made on about 4,000 calculated states. With each face left out in turn, they miss those states' thermal part by 5% on average (about threefold in a rate at 250 °C). They're less sure in the most crowded states, and at a top that is no saddle. On a conductor's layer the same fits are used, and are less sure, since they were made on insulators. They're corrected there by half of their mean miss on the clean face, for that precursor or else for others. Every site is taken to cover 0.2 nm², to match the calculated one, to ignore its neighbours and to trap each molecule that strikes it while it's empty. Desorption follows from that by detailed balance. “At once” marks a constant over kT/h, about 10¹³ s⁻¹, where this theory fails and no spread is given. A reaction's rate is how fast an unreacted site is converted for good, if that were its only reaction. A product can fall back until its by-product leaves, or until a further step uses it up, which is assumed to take a second. Only the time that a site spends unreacted is counted, so a rate can exceed that step's. A reaction with no barrier, whose product lies below the bound molecule, is taken straight from the gas, with no wait as that molecule, so its rate is an upper limit. A layer's group that leaves as a molecule counts as lost only once it's in the gas. An H atom that splits off an arriving molecule on a metal is assumed not to return. The rate includes the wait for a molecule, so it can't exceed the collisions, and methods that all reach that limit may still differ on the barrier. Tunnelling, other conformers and a weakly bound molecule's free gliding are left out, so the spread isn't the whole error. These are single steps on an ideal face, and not rates of growth.", "celsius": [150, 250, 350], "pressures_Pa": {"precursor": 10, "inhibitor": 100, "co-reactant": 100}}, "surfaces": {"W(110)": {"is": "bare W(110)", "work_function_eV": {"r²SCAN+rVV10": 4.99}}, "Ta₂O₅": {"is": "amorphous Ta₂O₅ with 4.7 OH per nm²", "note": "This is one patch of 1.3 nm² of one glass, whose sites differ from each other and from other patches'.", "slab's_band_edges_from_the_vacuum_eV": {"r²SCAN+rVV10": {"highest_filled": -6.63, "lowest_empty": -2.87}, "HSE06-D3(BJ)": {"highest_filled": -7.41, "lowest_empty": -2.54}}}}, "precursor_on_the_clean_surfaces": {"W(110)": {"cell": "1.13 nm², 64 atoms before the gas, 3×3 k-points and 510 eV", "whole_molecule": {"held_by": "3 bonds between its Hf and the face's W and 3 bonds between its N and the face's W", "shortest_distances_Å": {"its Hf to the face's W": 2.97, "its N to the face's W": 2.3}, "its_most_stretched_bond": "Hf–N, by 7%", "bader_charge_of_the_bound_molecule_e": -0.37, "binding_energy_eV": {"r²SCAN+rVV10": -4.02, "rev-vdW-DF2": -3.41, "optB88-vdW": -3.36, "spread": "0.66 eV (16%)"}, "vibrations": "calculated", "desorption": {"log10_prefactor_per_second_at_250_C": 23.8, "log10_rate_constant_per_second": {"r²SCAN+rVV10": [-23.7, -14.6, -8.5], "rev-vdW-DF2": [-16.6, -8.8, -3.6], "optB88-vdW": [-15.9, -8.3, -3.2], "spread": [7.8, 6.3, 5.3]}}}, "fastest_reaction_by_r²SCAN+rVV10_at_250_C": {"equation": "Hf(NMe₂)₄ → C₈H₂₃HfN₄* + H*, by C–H scission", "sort": "scission of one of its C–H bonds", "lengths_at_its_top_Å": {"C–H, parting": 1.48}, "bader_charge_of_the_gas's_atoms_at_its_end_e": -1.24, "vibrations": "calculated", "log10_prefactor_per_second_at_250_C": 13.2}, "other_reactions": [{"equation": "Hf(NMe₂)₄ → Hf(NMe₂)₃* + NMe₂*", "doubts": ["Some of these results are doubtful; see the notes after them."], "notes_on_the_results": {"doubts": ["At 250 °C its product mostly falls back.", "One of its bonds parts where no saddle was located, so its saddle is that of another stage."]}}]}, "Ta₂O₅": {"cell": "1.27 nm², 102 atoms before the gas, 1×1 k-points and 540 eV", "whole_molecule": {"held_by": "1 bond between its N and the face's Ta, 1 bond between its Hf and the face's O and 1 hydrogen bond between its N and the face's H", "shortest_distances_Å": {"its N to the face's Ta": 2.14, "its Hf to the face's O": 2.17, "its N to the face's H": 1.75}, "its_most_stretched_bond": "Hf–N, by 15%", "bader_charge_of_the_bound_molecule_e": 0.25, "binding_energy_eV": {"r²SCAN+rVV10": -2.21, "rev-vdW-DF2": -1.83, "optB88-vdW": -2.18, "HSE06-D3(BJ)": -2.17, "ωB97M-V": -2.3, "spread": "0.47 eV (21%)"}, "vibrations": "calculated", "desorption": {"log10_prefactor_per_second_at_250_C": 22.9, "log10_rate_constant_per_second": {"r²SCAN+rVV10": [-1.7, 3.0, 6.2], "rev-vdW-DF2": [2.8, 6.7, 9.2], "optB88-vdW": [-1.3, 3.3, 6.5], "HSE06-D3(BJ)": [-1.3, 3.3, 6.5], "ωB97M-V": [-2.8, 2.1, 5.4], "spread": [5.6, 4.6, 3.8]}}}, "fastest_reaction_by_r²SCAN+rVV10_at_250_C": {"equation": "O–H* + Hf(NMe₂)₄ → O–Hf(NMe₂)₃* + HNMe₂", "doubts": ["Some of these results are doubtful; see the notes after them."], "sort": "exchange of its NMe₂ with the face's O–H", "desorption_barrier_of_the_by_product_eV": {"r²SCAN+rVV10": 0.85, "rev-vdW-DF2": 0.75, "optB88-vdW": 0.87, "HSE06-D3(BJ)": 0.8, "ωB97M-V": 0.88, "spread": "0.13 eV (15%)"}, "vibrations": "calculated and estimated", "notes_on_the_results": {"doubts": ["No barrier was found on the path to its product, so its rate is an upper limit."]}}, "other_reactions": [{"equation": "Hf(NMe₂)₄ → HfC₈H₂₄N₄(H₂)*, with what it took from the face in brackets", "notes_on_the_results": {"doubts": ["No barrier was found."]}}, {"equation": "Hf(NMe₂)₄ → Hf(NMe₂)₃* + NMe₂*", "doubts": ["Some of these results are doubtful; see the notes after them."], "notes_on_the_results": {"doubts": ["At 250 °C its product mostly falls back.", "On its path the molecule comes near its periodic image, so the values include that contact.", "Its reaction energy is that of a lower form of the product, to which no way was calculated."]}}]}}, "inhibitor_on_the_clean_surfaces": {"W(110)": {"cell": "1.13 nm², 64 atoms before the gas, 3×3 k-points and 540 eV", "whole_molecule": {"held_by": "1 bond between its O and the face's W", "shortest_distances_Å": {"its O to the face's W": 2.19}, "bader_charge_of_the_bound_molecule_e": 0.0, "binding_energy_eV": {"r²SCAN+rVV10": -1.14, "rev-vdW-DF2": -0.96, "optB88-vdW": -1.0, "spread": "0.18 eV (16%)"}, "vibrations": "calculated", "desorption": {"log10_prefactor_per_second_at_250_C": 16.3, "log10_rate_constant_per_second": {"r²SCAN+rVV10": [4.0, 6.3, 7.9], "rev-vdW-DF2": [6.1, 8.0, 9.4], "optB88-vdW": [5.6, 7.7, 9.1], "spread": [2.1, 1.7, 1.5]}}}, "fastest_reaction_by_r²SCAN+rVV10_at_250_C": {"equation": "EtOH → OEt* + H*, by O–H scission", "sort": "scission of its O–H bond", "lengths_at_its_top_Å": {"O–H, parting": 1.18}, "bader_charge_of_the_gas's_atoms_at_its_end_e": -1.14, "reaction_energy_eV": {"r²SCAN+rVV10": -2.78, "rev-vdW-DF2": -2.43, "optB88-vdW": -2.44, "spread": "0.35 eV (13%)"}, "vibrations": "calculated", "log10_prefactor_per_second_at_250_C": 12.6}, "other_reactions": [{"equation": "EtOH → C₂H₅O* + H*, by C–H scission", "doubts": ["Some of these results are doubtful; see the notes after them."], "r²SCAN+rVV10": {"reaction_energy_eV": -1.9}, "notes_on_the_results": {"doubts": ["Its reaction energy is that of a lower form of the product, to which no way was calculated."]}}]}, "Ta₂O₅": {"cell": "1.27 nm², 102 atoms before the gas, 1×1 k-points and 540 eV", "whole_molecule": {"held_by": "1 bond between its O and the face's Ta and 1 hydrogen bond between its H and the face's O", "shortest_distances_Å": {"its O to the face's Ta": 2.3, "its H to the face's O": 2.2}, "bader_charge_of_the_bound_molecule_e": 0.06, "binding_energy_eV": {"r²SCAN+rVV10": -1.2, "rev-vdW-DF2": -1.05, "optB88-vdW": -1.24, "HSE06-D3(BJ)": -1.15, "ωB97M-V": -1.25, "spread": "0.20 eV (17%)"}, "vibrations": "calculated", "desorption": {"log10_prefactor_per_second_at_250_C": 17.1, "log10_rate_constant_per_second": {"r²SCAN+rVV10": [4.2, 6.7, 8.4], "rev-vdW-DF2": [6.0, 8.1, 9.6], "optB88-vdW": [3.8, 6.4, 8.1], "HSE06-D3(BJ)": [4.8, 7.2, 8.8], "ωB97M-V": [3.7, 6.2, 8.0], "spread": [2.3, 1.9, 1.6]}}}, "fastest_reaction_by_r²SCAN+rVV10_at_250_C": {"equation": "OH* + EtOH → OEt* + H₂O", "sort": "condensation of its O–H with the face's O–H group", "lengths_at_its_top_Å": {"O–H, parting": 1.18, "H–O, forming": 1.24, "Ta–O, forming": 2.06}, "reaction_energy_with_the_by_product_in_the_gas_eV": {"r²SCAN+rVV10": -0.31, "rev-vdW-DF2": -0.3, "optB88-vdW": -0.37, "HSE06-D3(BJ)": -0.34, "ωB97M-V": -0.33, "spread": "0.07 eV (23%)"}, "desorption_barrier_of_the_by_product_eV": {"r²SCAN+rVV10": 0.76, "rev-vdW-DF2": 0.64, "optB88-vdW": 0.69, "HSE06-D3(BJ)": 0.63, "ωB97M-V": 0.73, "spread": "0.13 eV (17%)"}, "vibrations": "calculated", "log10_prefactor_per_second_at_250_C": 12.5}, "other_reactions": [{"equation": "EtOH → OEt* + H*, by O–H scission", "r²SCAN+rVV10": {"reaction_energy_eV": -1.06}, "notes_on_the_results": {"doubts": ["At 250 °C its product mostly falls back.", "A path with a saddle 0.19 eV lower was passed over, for its poorer product or its other stages."]}}]}}, "inhibitor_layers": {"W(110)": {"form": "a layer of C₂H₅O from EtOH, held by O–W bonds (EtOH → C₂H₅O* + ½ H₂)", "molecules_in_the_cell": 10, "molecules_per_nm2": 6.7, "height_Å": 4.8, "bonds_to_the_face": {"O–W": {"for_each_molecule": 2.0, "mean_Å": 2.15}}, "share_of_the_face_hidden_from_above": 0.98, "widest_opening_from_above_Å": 0.6, "widest_opening_with_one_missing_Å": 1.3, "energy_of_adding_the_first_eV": {"r²SCAN+rVV10": -1.84, "rev-vdW-DF2": -1.68, "optB88-vdW": -1.75, "spread": "0.16 eV (9%)"}, "loss_by_heat": {"equation": "C₂H₅O* → C₂H₅* + O*", "doubts": ["Some of these results are doubtful; see the notes after them."], "reaction_energy_eV": {"r²SCAN+rVV10": -1.39, "rev-vdW-DF2": -1.13, "optB88-vdW": -1.13, "spread": "0.26 eV (19%)"}, "vibrations": "calculated and estimated", "log10_rate_of_crossing_its_top_per_molecule_per_second": {"r²SCAN+rVV10": [4.7, 6.3, 7.5], "rev-vdW-DF2": [4.4, 6.1, 7.3], "optB88-vdW": [4.2, 6.0, 7.2], "spread": [0.5, 0.3, 0.3]}, "notes_on_the_results": {"doubts": ["In C₂H₅O* → C₂H₅* + O* nothing was followed to the gas. Its products lie where the path ended, which may be far above their lowest places. So the molecule may decompose nearly as fast as it crosses that top.", "A path with a saddle 0.19 eV lower was passed over, for its poorer product or its other stages.", "The layer is crowded, in that its weakest molecule gains 1.1 eV less than a lone one in r²SCAN+rVV10. Any one molecule's loss can relieve that, so a fast loss may only thin the layer."]}}, "loss_by_H₂O": {"equation": "C₂H₅O* + H₂O → EtOH + OH*", "doubts": ["Some of these results are doubtful; see the notes after them."], "reaction_energy_with_the_by_product_in_the_gas_eV": {"r²SCAN+rVV10": -0.55, "rev-vdW-DF2": -0.47, "optB88-vdW": -0.39, "spread": "0.16 eV (29%)"}, "vibrations": "calculated", "log10_rate_per_molecule_per_second": {"r²SCAN+rVV10": [5.8, 5.6, 5.3], "rev-vdW-DF2": [5.2, 4.6, 4.0], "optB88-vdW": [5.4, 4.7, 4.2], "spread": [0.6, 1.0, 1.3]}, "notes_on_the_results": {"doubts": ["This is of H₂O's binding. The face has rearranged under the bound molecule, in that 1 of its W–O bonds parted. The binding includes that, and no barrier to it was searched for.", "The layer is crowded, in that its weakest molecule gains 1.1 eV less than a lone one in r²SCAN+rVV10. Any one molecule's loss can relieve that, so a fast loss may only thin the layer."]}}}, "Ta₂O₅": {"form": "a layer of C₂H₅O from EtOH, held by O–Ta bonds, in place of some of the face's OH (EtOH + OH* → C₂H₅O* + H₂O)", "molecules_in_the_cell": 6, "molecules_per_nm2": 4.7, "height_Å": 1.7, "bonds_to_the_face": {"O–Ta": {"for_each_molecule": 1.3, "mean_Å": 2.02}}, "share_of_the_face_hidden_from_above": 0.81, "widest_opening_from_above_Å": 2.3, "widest_opening_with_one_missing_Å": 3.1, "energy_of_adding_the_first_eV": {"r²SCAN+rVV10": -0.31, "rev-vdW-DF2": -0.31, "optB88-vdW": -0.37, "HSE06-D3(BJ)": -0.35, "ωB97M-V": -0.33, "spread": "0.06 eV (19%)"}, "loss_by_heat": {"equation": "C₂H₅O* → C₂H₄ + O* + H*", "doubts": ["Some of these results are doubtful; see the notes after them."], "reaction_energy_with_the_by_product_in_the_gas_eV": {"r²SCAN+rVV10": 1.8, "rev-vdW-DF2": 1.71, "optB88-vdW": 1.79, "HSE06-D3(BJ)": 1.88, "ωB97M-V": 1.78, "spread": "0.17 eV (9%)"}, "vibrations": "calculated", "log10_rate_per_molecule_per_second": {"r²SCAN+rVV10": [-9.9, -5.6, -2.7], "rev-vdW-DF2": [-8.9, -4.8, -2.0], "optB88-vdW": [-9.1, -4.9, -2.1], "HSE06-D3(BJ)": [-12.1, -7.4, -4.2], "ωB97M-V": [-13.4, -8.4, -5.0], "spread": [4.5, 3.6, 3.0]}, "notes_on_the_results": {"doubts": ["The layer is crowded, in that its weakest molecule gains 0.4 eV less than a lone one in r²SCAN+rVV10. Any one molecule's loss can relieve that, so a fast loss may only thin the layer."]}}, "loss_by_H₂O": {"equation": "C₂H₅O* + H₂O → EtOH + OH*", "doubts": ["Some of these results are doubtful; see the notes after them."], "reaction_energy_with_the_by_product_in_the_gas_eV": {"r²SCAN+rVV10": 0.33, "rev-vdW-DF2": 0.32, "optB88-vdW": 0.42, "HSE06-D3(BJ)": 0.38, "ωB97M-V": 0.37, "spread": "0.10 eV (30%)"}, "vibrations": "calculated", "log10_rate_per_molecule_per_second": {"r²SCAN+rVV10": [2.2, 2.2, 2.1], "rev-vdW-DF2": [1.5, 1.5, 1.6], "optB88-vdW": [1.7, 1.9, 1.9], "HSE06-D3(BJ)": [0.5, 0.8, 0.9], "ωB97M-V": [1.1, 1.2, 1.3], "spread": [1.7, 1.4, 1.2]}, "notes_on_the_results": {"doubts": ["The layer is crowded, in that its weakest molecule gains 0.4 eV less than a lone one in r²SCAN+rVV10. Any one molecule's loss can relieve that, so a fast loss may only thin the layer."]}}}}, "precursor_on_a_full_layer": {"W(110)": {"note": "These take the layer as given, though r²SCAN+rVV10 doesn't show it to stay at 150 or 250 or 350 °C.", "cell": "1.48 nm², with 164 atoms in the slab and its layer, 2×2 k-points and a cutoff of 540 eV", "whole_molecule": {"held_by": "no bond or hydrogen bond, going by distances", "shortest_distances_Å": {"its Hf to an inhibitor's H": 3.27}, "height_of_its_Hf_above_the_undisturbed_layer's_highest_heavy_atom_Å": 3.2, "bader_charge_of_the_bound_molecule_e": 0.02, "binding_energy_eV": {"r²SCAN+rVV10": -0.73, "rev-vdW-DF2": -0.61, "optB88-vdW": -0.92, "spread": "0.31 eV (42%)"}, "vibrations": "estimated", "desorption": {"log10_rate_constant_per_second": {"r²SCAN+rVV10": [11.7, "at once", "at once"], "rev-vdW-DF2": ["at once", "at once", "at once"], "optB88-vdW": [9.4, 11.3, 12.5]}}}, "fastest_reaction_by_r²SCAN+rVV10_at_250_C": {"equation": "Hf(NMe₂)₄ → C₈H₂₃HfN₄* + H*, by C–H scission", "doubts": ["Some of these results are doubtful; see the notes after them."], "sort": "scission of one of its C–H bonds", "lengths_at_its_top_Å": {"C–H, parting": 1.79}, "reaction_energy_eV": {"r²SCAN+rVV10": 0.33, "rev-vdW-DF2": 0.55, "optB88-vdW": 0.28, "spread": "0.27 eV (82%)"}, "vibrations": "estimated", "log10_prefactor_per_second_at_250_C": 10.1, "notes_on_the_results": {"doubts": ["Its saddle wasn't followed down to the reactants and the products.", "Its product has a HfC₈H₂₃N₄ with no bond to the face or the layer. Whether that would stay wasn't calculated.", "The search moved inhibitors by up to 1.5 Å across the face, and the energies include that. No barrier to those moves was calculated, so the layer may block more than this shows."]}}, "other_reactions": [{"equation": "Hf(NMe₂)₄ → Hf(NMe₂)₃* + NMe₂*", "doubts": ["Its way in between the inhibitors wasn't followed all the way from the gas, and may have a higher point.", "Some of these results are doubtful; see the notes after them."], "r²SCAN+rVV10": {"reaction_energy_eV": 2.04}, "notes_on_the_results": {"doubts": ["Its product has a HfC₆H₁₈N₃ with no bond to the face or the layer. Whether that would stay wasn't calculated.", "The search moved inhibitors by up to 2.9 Å across the face, and the energies include that. No barrier to those moves was calculated, so the layer may block more than this shows."]}}, {"equation": "[C₂H₅O]* + Hf(NMe₂)₄ → NMe₂* + [C₂H₅O]Hf(NMe₂)₃, where the inhibitor's group is in square brackets", "doubts": ["Some of these results are doubtful; see the notes after them."], "r²SCAN+rVV10": {"reaction_energy_with_the_by_product_in_the_gas_eV": -0.06}, "notes_on_the_results": {"doubts": ["Its saddle wasn't followed down to the reactants and the products.", "The surface without what leaves was built afresh from the undisturbed layer, which gave a lower form than the search's own. No path to that form was searched."]}}]}, "Ta₂O₅": {"cell": "1.27 nm², with 138 atoms in the slab and its layer, 1×1 k-points and a cutoff of 540 eV", "not_searched": ["The layer leaves no site for exchange of its NMe₂ with the face's O–H.", "The layer leaves no site for a reaction in which the face's O–H bond parts.", "The clean face's reaction Hf(NMe₂)₄ → Hf(NMe₂)₃* + NMe₂* wasn't searched here."], "whole_molecule": {"held_by": "bonding of its N to the face's Ta and bonding of its Hf to an inhibitor's O", "shortest_distances_Å": {"its Hf to an inhibitor's O": 2.24, "its N to the face's Ta": 2.25}, "height_of_its_Hf_above_the_undisturbed_layer's_highest_heavy_atom_Å": 0.3, "bader_charge_of_the_bound_molecule_e": 0.12, "binding_energy_eV": {"r²SCAN+rVV10": -1.43, "rev-vdW-DF2": -0.99, "optB88-vdW": -1.47, "HSE06-D3(BJ)": -1.29, "ωB97M-V": -1.72, "spread": "0.73 eV (51%)"}, "vibrations": "estimated", "desorption": {"log10_prefactor_per_second_at_250_C": 23.3, "log10_rate_constant_per_second": {"r²SCAN+rVV10": [7.4, 10.5, 12.5], "rev-vdW-DF2": [12.6, "at once", "at once"], "optB88-vdW": [6.9, 10.1, 12.2], "HSE06-D3(BJ)": [9.1, 11.8, "at once"], "ωB97M-V": [3.9, 7.7, 10.2], "spread": [8.7, null, null]}}}}}, "precursor_on_a_layer_with_one_molecule_missing": {"W(110)": {"note": "These take the layer as given, though r²SCAN+rVV10 doesn't show it to stay at 150 or 250 or 350 °C.", "cell": "1.48 nm², with 156 atoms in the slab and its layer, 2×2 k-points and a cutoff of 540 eV", "whole_molecule": {"held_by": "no bond or hydrogen bond, going by distances", "shortest_distances_Å": {"its N to an inhibitor's H": 2.54}, "height_of_its_Hf_above_the_undisturbed_layer's_highest_heavy_atom_Å": 3.5, "bader_charge_of_the_bound_molecule_e": 0.02, "binding_energy_eV": {"r²SCAN+rVV10": -0.71, "rev-vdW-DF2": -0.57, "optB88-vdW": -0.84, "spread": "0.27 eV (38%)"}, "vibrations": "estimated", "desorption": {"log10_rate_constant_per_second": {"r²SCAN+rVV10": [11.9, "at once", "at once"], "rev-vdW-DF2": ["at once", "at once", "at once"], "optB88-vdW": [10.4, 12.1, "at once"]}}}, "fastest_reaction_by_r²SCAN+rVV10_at_250_C": {"equation": "Hf(NMe₂)₄ → C₈H₂₃HfN₄* + H*, by C–H scission", "doubts": ["Some of these results are doubtful; see the notes after them."], "sort": "scission of one of its C–H bonds", "lengths_at_its_top_Å": {"C–H, parting": 1.89}, "reaction_energy_eV": {"r²SCAN+rVV10": 0.48, "rev-vdW-DF2": 0.84, "optB88-vdW": 0.58, "spread": "0.36 eV (75%)"}, "vibrations": "estimated", "log10_prefactor_per_second_at_250_C": 10.7, "notes_on_the_results": {"doubts": ["By r²SCAN+rVV10 at 250 °C its H could return within a second, so its rate holds only if that H is carried off.", "The search met a form of the layer that lies 0.21 eV below the one that it was given, and its energies count from that."]}}, "notes_on_the_results": {"doubts": ["The search met a form of the layer that lies 0.21 eV below the one that it was given, and its energies count from that."]}}, "Ta₂O₅": {"cell": "1.27 nm², with 132 atoms in the slab and its layer, 1×1 k-points and a cutoff of 540 eV", "not_searched": ["The layer leaves no site for a reaction in which the face's O–H bond parts.", "The clean face's reaction Hf(NMe₂)₄ → Hf(NMe₂)₃* + NMe₂* wasn't searched here."], "whole_molecule": {"held_by": "bonding of its N to the face's Ta and bonding of its Hf to an inhibitor's O", "shortest_distances_Å": {"its Hf to an inhibitor's O": 2.2, "its N to the face's Ta": 2.18}, "height_of_its_Hf_above_the_undisturbed_layer's_highest_heavy_atom_Å": 0.6, "bader_charge_of_the_bound_molecule_e": 0.15, "binding_energy_eV": {"r²SCAN+rVV10": -1.99, "rev-vdW-DF2": -1.57, "optB88-vdW": -2.03, "HSE06-D3(BJ)": -1.91, "ωB97M-V": -2.24, "spread": "0.67 eV (34%)"}, "vibrations": "estimated", "desorption": {"log10_prefactor_per_second_at_250_C": 22.5, "log10_rate_constant_per_second": {"r²SCAN+rVV10": [0.0, 4.4, 7.3], "rev-vdW-DF2": [5.1, 8.5, 10.7], "optB88-vdW": [-0.4, 4.0, 7.0], "HSE06-D3(BJ)": [1.1, 5.2, 7.9], "ωB97M-V": [-2.9, 2.0, 5.2], "spread": [8.0, 6.5, 5.5]}}}, "fastest_reaction_by_r²SCAN+rVV10_at_250_C": {"equation": "O–H* + Hf(NMe₂)₄ → O–Hf(NMe₂)₃* + HNMe₂", "doubts": ["Some of these results are doubtful; see the notes after them."], "sort": "exchange of its NMe₂ with the face's O–H", "reaction_energy_with_the_by_product_in_the_gas_eV": {"r²SCAN+rVV10": -1.93, "rev-vdW-DF2": -1.59, "optB88-vdW": -1.94, "HSE06-D3(BJ)": -1.88, "ωB97M-V": -2.14, "spread": "0.55 eV (28%)"}, "desorption_barrier_of_the_by_product_eV": {"r²SCAN+rVV10": 0.25, "rev-vdW-DF2": 0.12, "optB88-vdW": 0.29, "HSE06-D3(BJ)": 0.15, "ωB97M-V": 0.32, "spread": "0.20 eV (80%)"}, "vibrations": "estimated", "notes_on_the_results": {"doubts": ["No barrier was found on the path to its product, so its rate is an upper limit.", "That nothing hinders its way from the gas is the learned potential's finding alone."]}}, "other_reactions": [{"equation": "[C₂H₅O]* + Hf(NMe₂)₄ → NMe₂* + [C₂H₅O]Hf(NMe₂)₃, where the inhibitor's group is in square brackets", "r²SCAN+rVV10": {"reaction_energy_with_the_by_product_in_the_gas_eV": -0.17}, "notes_on_the_results": {"doubts": ["It rises to its products, with no saddle."]}}]}}, "comparison": {"about": "These are calculated steps on ideal slabs, and no forecast of whether or where a film grows, even where the methods agree. A rule that we built on such steps called 22 of 50 published cases of selective deposition rightly (44%), where always saying “no selectivity” gets 25. What follows comes from the same states as the rates above. The precursor's uptake is how often an empty site gains it for at least a second. Where the bound molecule stays that long, every collision is assumed to count, less any that a calculated saddle before that state turns back. Otherwise it's the collisions times the chance of its likeliest reaction that leaves its central atom there. It has a range where a product can fall back or carry that atom off, or where the whole molecule, if it ignored its neighbours, would fill most sites but leaves within a second, as the further step that uses that state up takes a second or no time. Where r²SCAN+rVV10 has a by-product leave within that second, its calculated exit is the further step, and gives no range. By our own criterion the inhibitor stays where a lone molecule takes the layer's form within 100 s at 100 Pa, and then can't return to the gas within a second. A form that loses an H to a metal, or an acidic one to a bare metallic nitride's N or a metal's adsorbed O (whose hop to the metal is assumed), stays instead unless it's over 0.2 eV uphill in free energy, with that H adsorbed or gone as H₂ at 0.1 Pa, and always where we lack the H's energy. The layer is then taken to be complete, unless heat removes one of its molecules, or takes one over the top of a scission on a metal (other than a β hydrogen's), within a second, which may only thin it, and the precursor then has no rate. Nor has it where a form that wouldn't last crosses such a top, or loses one of two fragments other than H, sooner than it returns to the gas. Otherwise, where no form stays the surface is taken to be clean, though a few molecules may still break there, and where only another form does, whose layer wasn't calculated, the precursor has no rate. A layer is full by our own cut-off on what a further molecule gains, and a missing molecule's site is as it was before the inhibitor came. Further bonds, cross-links and reactions of a molecule's leftover ligands are left out, and only a few sorts of loss were searched. A form that has given off a by-product is assumed not to return, though on a hydroxylated oxide it might, by taking a neighbouring OH's proton.", "the_inhibitor's_fate": {"W(110)": {"r²SCAN+rVV10": ["thins or decomposes", "thins or decomposes", "thins or decomposes"], "rev-vdW-DF2": ["thins or decomposes", "thins or decomposes", "thins or decomposes"], "optB88-vdW": ["thins or decomposes", "thins or decomposes", "thins or decomposes"]}, "Ta₂O₅": {"r²SCAN+rVV10": ["stays", "stays", "stays"], "rev-vdW-DF2": ["stays", "stays", "stays"], "optB88-vdW": ["stays", "stays", "stays"], "HSE06-D3(BJ)": ["stays", "stays", "stays"], "ωB97M-V": ["stays", "stays", "stays"]}}, "log10_of_the_precursor's_uptake_on_W(110)_over_that_on_Ta₂O₅": {"without the inhibitor": {"r²SCAN+rVV10": [0.0, 0.0, 0.0], "rev-vdW-DF2": [0.0, 0.0, 0.0], "optB88-vdW": [0.0, 0.0, 0.0], "spread": [0.0, 0.0, 0.0]}}, "at_250_C": {"the inhibitor": "By r²SCAN+rVV10, on W(110) the inhibitor thins or decomposes, and on Ta₂O₅ it stays. On W(110) heat breaks up a better-held molecule of the layer in very roughly 10^-6 s (C₂H₅O* → C₂H₅* + O*, -1.4 eV), though its fragments may rejoin. What that leaves can differ from the calculated gap. On W(110) H₂O removes a better-held molecule of the layer in about 10^-6 s (C₂H₅O* + H₂O → EtOH + OH*, -0.5 eV), which may only thin it, as it's crowded. What that leaves can differ from the calculated gap. On Ta₂O₅ H₂O removes a better-held molecule of the layer in about 10^-2 s (C₂H₅O* + H₂O → EtOH + OH*, +0.3 eV). What that leaves can differ from the calculated gap.", "without the inhibitor": "By r²SCAN+rVV10, on W(110) the precursor binds by 4.0 eV and stays, and is assumed to be taken up at every collision, which is an upper limit, as any barrier on its way in is left out. On Ta₂O₅ the precursor is taken up by reacting (O–H* + Hf(NMe₂)₄ → O–Hf(NMe₂)₃* + HNMe₂), at about 10^4 s⁻¹. On Ta₂O₅ DFT didn't search for a barrier on the way to that path's start, so the rate may be too high. Its calculated uptake is within tenfold on the two by all 3 methods. It's over 1 s⁻¹ on both by all 3 methods."}}, "run_times": {"about": "Measured hours of all the calculations that this pair draws on, most of which other records share. A card is a GPU.", "programs": ["dft", "dft", "PET-MAD-S 1.6.0", "simple-dftd3 1.7"], "r²SCAN+rVV10": {"core_hours": 1981.28}, "rev-vdW-DF2": {"core_hours": 204.68}, "optB88-vdW": {"core_hours": 205.75}, "HSE06-D3(BJ)": {"core_hours": 131.75, "card_hours": 0.07}, "ωB97M-V": {"core_hours": 473.4, "card_hours": 0.18}, "searches, and other runs": {"core_hours": 841.38, "card_hours": 0.35}}}